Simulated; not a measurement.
{"formula": "Fe7Co", "space_group": "Pmmm", "property": "magnetic ground state among collinear orders", "method": {"name": "r²SCAN", "program": "dft", "known_error": "On metals of V to Ni other than oxides and halides in our tests, it told rightly whether a magnet has a net moment or is an antiferromagnet in 82 of 96, made strong magnets' net moments 14% too large on average, and gave moments to 13 of 22 that have no magnetic order. Its competing phases and elements may have used one too. Put on one zero, their energies agreed within 0.13 meV per atom in nine of ten, but about one magnetic run in fifty ended in another state."}, "notes": ["The moments are spins alone, and a site's is that within a sphere whose radius is about 0.4 of its atom's shortest bond.", "A label such as Fe1 counts that element's sites, in the structure's order.", "Moments that are too large can reverse the polarisation's sign, as they do in iron.", "r²SCAN puts the magnetic metals Cr, Fe and Co too low in energy beside many of their compounds, so one that has been made can seem unstable, most of all where that element is among its competing phases.", "In our tests r²SCAN made most magnetic metals' net moments too large, a few by over half. A weak moment can be several times too large, and even a large one may not be real."], "caution": "Some of these results are doubtful; see the notes after them.", "values": {"magnetic_order": "ferromagnetic", "kind_of_order_is_decided_in_this_method": true, "net_moment_μB_per_formula_unit": 20.29, "magnetisation_T": 2.55, "site_moments_μB": {"Fe1": 2.74, "Fe2": 2.9, "Fe3": 2.82, "Fe4": 2.83, "Fe5": 2.73, "Co": 1.91}, "spin_polarisation_at_fermi_level_percent": -59, "list_of_orders": [{"order": "parallel spins", "energy_meV_per_magnetic_atom": 0}, {"order": "spins opposed in none of the Co–Fe4 pairs at 2.44 Å, all of the Fe1–Fe5 pairs at 2.46 Å, all of the Fe1–Fe3 pairs at 2.47 Å and none of the Co–Fe2 pairs at 2.47 Å", "energy_meV_per_magnetic_atom": 170}, {"order": "spins opposed in none of the Co–Fe4 pairs at 2.44 Å, none of the Fe1–Fe5 pairs at 2.46 Å, all of the Fe1–Fe3 pairs at 2.47 Å and none of the Co–Fe2 pairs at 2.47 Å", "energy_meV_per_magnetic_atom": 171}, {"order": "spins opposed in all of the Co–Fe4 pairs at 2.44 Å, none of the Fe1–Fe5 pairs at 2.46 Å, none of the Fe1–Fe3 pairs at 2.47 Å and none of the Co–Fe2 pairs at 2.47 Å (1.4 μB on Co)", "energy_meV_per_magnetic_atom": 215}]}, "structure": {"cell": {"a": 2.843, "b": 4.039, "c": 8.081}, "sites": [["Fe", "1a", 0, 0, 0], ["Fe", "1c", 0, 0, 0.5], ["Fe", "1f", 0.5, 0.5, 0], ["Fe", "2r", 0, 0.5, 0.2542], ["Fe", "2s", 0.5, 0, 0.2482], ["Co", "1h", 0.5, 0.5, 0.5]], "relaxed_in": "r²SCAN", "starting_structure": "a calculated one from the Alexandria database"}, "ground_state": {"method": "r²SCAN", "program": "dft", "energy_above_hull_meV_per_atom": 3}, "notes_on_the_results": {"notes": ["By their coarse meshes of k-points, the list's energies can be several meV off.", "The polarisation is averaged over about 0.1 eV, and is negative since it favours the minority spin.", "This is the lowest state found from 46 collinear starts. The list's distances and energies, per Fe or Co atom, are from rougher runs with fewer k-points, on the structure relaxed from parallel spins. With the two compared states relaxed and with the full k-points, the best other state lies 169 meV per Fe or Co atom higher. The list leaves out further states, from +180 up."]}}